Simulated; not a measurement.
{"film": "amorphous In–Ga oxide (In:Ga = 2:1)", "defect": "one H in an oxygen vacancy", "method": "Plane-wave PAW DFT in VASP 6.6.1, with the potentials In_d, Ga_d_GW, Zn, O and H, at 450 eV, in a periodic amorphous cell of about 72 metal atoms, made self-consistent at the one k-point (¼, ¼, ¼). Each run begins with a rough one in PBEsol, which in a charged cell gives a BRMIX warning, as it starts from neutral atoms. Every run is a single point at a structure that r²SCAN relaxed in our DFT code, in a cell that a learned potential had quenched. A defect's structure is a minimum from a search about one site. It needn't be the lowest there, nor its charge the stable one. The cell has one defect for about 100 O, and a uniform background cancels any charge. Its O are matched to the perfect film's by the least movement, which also names any vacant site, and a distance from the defect is from the nearest of that site and its H. r²SCAN and LAK are meta-GGAs, and HSE06 is a screened hybrid. A quadrupole coupling, as NMR sees it, is C_Q = eQV_zz/h, where V_zz is the largest principal value in size of the electric field gradient at the nucleus, with the atoms at rest and no spin. η is that tensor's asymmetry, from 0 to 1, and near 1 the sign of C_Q means little. Q is 2.85783 for ²H, −25.58 for ¹⁷O, 772 for ¹¹⁵In, 107 for ⁷¹Ga and 122 for ⁶⁷Zn, in mb (Pyykkö, Mol. Phys. 116, 1328, 2018), the last good to 8%. The cores are frozen, so their polarisation is left out. The atoms described are any H, any hydroxyl's O, the nearest metal to any H on metal and, where electrons are trapped, the nearby metal or pair of metals whose spheres gain most s electrons in r²SCAN. Beside an H, those must also match the metals that hold the electrons in our DFT code. If that leaves no O or no metal, the most changed one is added, which is that within 4 Å whose 1s level the defect moves most, up or down. In, Ga and Zn count as bonded to O within 2.65, 2.35 and 2.5 Å, and to H within 2.45, 2.2 and 2.25, and H to O within 1.3.", "film's_making": "The film is modelled by 8 cubic, periodic and stoichiometric cells of 180 atoms, with no surface and no hydrogen of their own. A learned potential cooled each from a melt, at 10 K/ps from 1,900 to 700 K, at no pressure. r²SCAN relaxed the cells to zero pressure, though a cube keeps a shear stress of about 1 GPa, and aged them: it put a vacancy (neutral, and +2) or a proton at each O, or a hydride beside each metal atom, relaxed, undid that and relaxed again, and kept any form that was over 0.04 eV lower with no O–O or metal–metal bond. A wider search can still find lower ones. A sputtered or ALD film isn't made so, and its structure may differ.", "known_errors": "Against PySCF's r²SCAN with all electrons in 11 small molecules, the gradients at In, Ga and Zn were on average 10 to 12% too small with the usual potentials, and 2 to 4% with semicore ones, which free the next s and p shells. With either they were about 4% too small at O, and 3% too large at H. In four cells of amorphous InGaZnO₄, semicore potentials raised In's by 10%, Ga's by 9% and Zn's by 4%. No value here is corrected for that. In five defects' cells with the usual potentials, a cutoff of 600 eV or four k-points moved an element's in r²SCAN by under 1% on average. No larger cell was tried, and no second code has repeated a film.", "lab_check": "Against seven measured couplings of Zn, Ga and O in crystalline oxides and hydroxides, r²SCAN's median miss was 20%, which misses our bar of 15%, LAK's 20% and HSE06's 18%. r²SCAN's were 20 to 26% too small at three Ga, 43% at the one Zn, and up to 17% too large at three O. With semicore potentials, which we tried afterwards, its median miss was 18%. We found none at In or H, or in a film.", "series": "Quadrupole couplings: single H atoms in oxygen vacancies in amorphous In–Ga oxide (In:Ga = 2:1)", "cell": {"name": "cell 6, site 120", "atoms_with_no_defect": "In48 Ga24 O108", "side_Å": 13.28, "film's_density_g/cm³": 6.44}, "charge": "+1", "hydrogen_is": "H on metal", "metals_about_the_vacant_site_in_the_perfect_film": "In2Ga", "atoms_within_4_Å_of_the_defect_or_described_below,_by_their_numbers_in_this_cell,_xyz_in_Å": "the vacant site: 0.14 -0.18 0.09; H 179: 0.00 0.00 0.00; Ga 71: -1.72 -0.80 -0.12; In 27: -0.09 1.95 0.04; In 26: 1.02 -1.06 1.94; O 165: -0.90 -1.96 1.29; O 164: -2.12 1.10 -0.62; O 119: 2.70 -0.78 0.72; O 118: 0.09 0.56 2.91; O 114: 1.72 2.13 1.14; O 97: -1.70 -1.93 -1.62; O 140: -0.78 0.46 -3.22; In 23: 3.26 1.16 0.19; O 88: 0.55 2.96 -1.58; O 117: -3.26 -0.80 0.92; O 80: -1.11 3.03 1.49; In 42: -0.26 -1.51 -3.23; In 4: -1.68 1.62 2.95; O 176: 3.18 1.20 -1.93", "about_this_form": ["The film doesn't go back once this defect is undone, so its changes include a lasting rearrangement."], "nuclei": [{"nucleus": "²H of atom 179", "is": "an H on metal", "neighbours_(and_how_many_O_each_metal_has)": "Ga at 1.90 Å (4 O), In at 1.95 Å (4 O), In at 2.43 Å (5 O); nearest O at 2.47 and 2.51 Å", "C_Q_MHz": {"r²SCAN": 0.028, "LAK": 0.03, "HSE06": 0.03}, "η": {"r²SCAN": 0.86, "LAK": 0.86, "HSE06": 0.85}}, {"nucleus": "¹⁷O of atom 119", "is": "the most changed O within 4 Å", "neighbours_(and_how_many_O_each_metal_has)": "In at 2.09 Å (5 O), In at 2.10 Å (5 O), In at 2.23 Å (6 O)", "from_the_defect_Å": 2.7, "in_the_perfect_film": "Ga at 1.93 Å (4 O), In at 2.11 Å (5 O), In at 2.28 Å (6 O), In at 2.44 Å (6 O)", "moved_from_there_Å": 0.73, "in_the_perfect_film_in_r²SCAN": {"C_Q_MHz": 2.16, "η": 0.64}, "C_Q_MHz": {"r²SCAN": 5.26, "LAK": 4.77, "HSE06": 5.57}, "η": {"r²SCAN": 0.74, "LAK": 0.77, "HSE06": 0.75}}, {"nucleus": "⁷¹Ga of atom 71", "is": "the nearest metal to an H on metal", "neighbours": "O at 1.86, 1.88, 2.00 and 2.01 Å; H at 1.90 Å; nearest metal In at 3.17 Å", "from_the_defect_Å": 1.9, "in_the_perfect_film": "O at 1.87, 1.88, 1.89, 2.08 and 2.13 Å; nearest metal In at 3.16 Å", "moved_from_there_Å": 0.12, "in_the_perfect_film_in_r²SCAN": {"C_Q_MHz": -18.3, "η": 0.91}, "C_Q_MHz": {"r²SCAN": 11.0, "LAK": 10.9, "HSE06": 11.5}, "η": {"r²SCAN": 0.96, "LAK": 0.98, "HSE06": 0.94}}], "other_atoms_within_4_Å": {"columns": "the atom (and its neighbours), its distance from the defect in Å, C_Q in MHz in the perfect film in r²SCAN, the same here in r²SCAN, LAK and HSE06, and η here in r²SCAN", "rows": ["In 27 (4 O and 1 H, was 5 O) 1.95 -108 -136 -134 -144 0.30", "In 26 (5 O and 1 H, was 6 O) 2.23 143 112 113 -119 1.00", "O 165 (In3Ga) 2.38 1.23 1.93 1.69 2.09 0.68", "O 164 (In3Ga) 2.47 1.65 -1.91 -1.85 -1.92 0.85", "O 118 (In3) 2.92 5.08 5.63 5.23 5.90 0.26", "O 114 (In3) 2.97 5.94 6.03 5.58 6.31 0.47", "O 97 (InGa2) 3.04 5.91 6.11 5.72 6.36 0.54", "O 140 (In3) 3.34 4.31 4.28 3.84 4.59 0.70", "In 23 (5 O) 3.40 236 284 279 299 0.14", "O 88 (In3) 3.40 5.82 5.88 5.41 6.16 0.48", "O 117 (In2Ga) 3.48 4.51 4.61 4.30 4.83 0.61", "O 80 (In2Ga) 3.55 4.55 4.70 4.37 4.93 0.60", "In 42 (5 O) 3.57 265 -273 -270 -287 0.87", "In 4 (5 O) 3.76 -175 -163 -163 -172 0.78", "O 176 (In2Ga) 3.90 3.78 3.66 3.31 3.87 0.80"]}, "run_times": ["r²SCAN ground state, with core levels and field gradients, in VASP, 2 runs (180 atoms): 424 to 545 s each on 16 vCPUs (AMD EPYC, Intel Xeon).", "LAK ground state, with core levels and field gradients, in VASP (180 atoms): 866 s on 16 vCPUs (AMD EPYC).", "HSE06 ground state, with core levels and field gradients, in VASP (180 atoms): 2,981 s on 16 vCPUs (Intel Xeon)."]}